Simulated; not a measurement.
{"formula": "BaY2MnS5", "space_group": "I4/mcm", "property": "relaxed structure and formation energy", "method": {"name": "r²SCAN", "program": "dft", "known_error": "On compounds other than oxides and halides in our tests, it missed measured formation enthalpies by 0.06 eV per atom and volumes by 1.6% on average. Its competing phases and elements may have used any of our builds. Put on one zero, their energies agreed within 0.13 meV per atom in nine of ten, but about one magnetic run in fifty ended in another state."}, "notes": ["A learned potential took the relaxation's first steps, and DFT finished it. No distortion of lower symmetry was looked for, except any that an order of spins or orbitals brings, so the crystal may be unstable against one.", "The hull is built from a list of measured and predicted phases of these elements, in the same method. Most of those were relaxed by a learned potential and then loosely by DFT, which in a few left the potential's cell as it was.", "In our tests the cohesive energies of 22 transition metals missed by 0.4 eV per atom on average, and a compound carries its elements' errors in proportion.", "A label such as S1 counts that element's sites, in the structure's order.", "Our list of phases has no other structure of this formula, so none was compared.", "r²SCAN can choose the wrong magnetic order, or give one to a crystal that really has none."], "caution": "Some of these results are doubtful; see the notes after them.", "structure": {"cell": {"a": 7.721, "c": 13.65}, "sites": [["Ba", "4a", 0, 0, 0.25], ["Y", "8h", 0.1621, 0.6621, 0], ["Mn", "4b", 0, 0.5, 0.25], ["S", "4c", 0, 0, 0], ["S", "16l", 0.1508, 0.6508, 0.3706]], "relaxed_in": "r²SCAN", "before_relaxation": {"source": "a guess, made by putting other elements into another crystal's structure, and relaxing or resizing it with learned potentials", "space_group": "I4/mcm", "cell": {"a": 7.76, "c": 13.501}, "sites": [["Ba", "4a", 0, 0, 0.25], ["Y", "8h", 0.1611, 0.6611, 0], ["Mn", "4b", 0, 0.5, 0.25], ["S", "4c", 0, 0, 0], ["S", "16l", 0.1507, 0.6507, 0.3711]]}}, "values": {"formation_energy_eV_per_atom": -2.106, "energy_above_hull_meV_per_atom": 78, "cohesive_energy_eV_per_atom": 5.25, "band_gap_eV": 1.56, "gap_is_direct": true, "least_direct_gap_eV": 1.56, "density_g_per_cm3": 4.33, "volume_Å3_per_atom": 22.6, "magnetic_order": "antiferromagnetic", "kind_of_order_is_decided_in_this_method": true, "net_moment_μB_per_formula_unit": 0.0, "dimensions_of_bonding": 3, "is_polar": false, "nearest_neighbours_Å": {"Mn–S": 2.33, "Y–S": 2.7, "Ba–S": 3.37}, "neighbours": {"Ba": "10 S (8 at 3.37 and 2 at 3.41 Å)", "Y": "8 S (2 at 2.70, 2 at 2.89 and 4 at 2.99 Å) and 1 Y at 3.54 Å", "Mn": "4 S at 2.33 Å [MnS₄ tetrahedron, angles 90 to 120°]", "S1": "4 Y at 2.89 Å and 2 Ba at 3.41 Å", "S2": "1 Mn at 2.33 Å, 3 Y (1 at 2.70 and 2 at 2.99 Å) and 2 Ba at 3.37 Å"}, "shortest_distances_of_other_pairs_Å": {"Y–Mn": 3.84, "Ba–Mn": 3.86}, "lowest_mixture_of_other_formulas": [{"formula": "BaY2S4", "space_group": "Pnma", "share_of_atoms": 0.778, "formation_energy_eV_per_atom": -2.488, "structure_is_from": "the Materials Project"}, {"formula": "MnS", "space_group": "F-43m", "share_of_atoms": 0.222, "formation_energy_eV_per_atom": -1.12, "structure_is_from": "the Materials Project"}], "energy_above_that_mixture_meV_per_atom": 78}, "notes_on_the_results": {"notes": ["Through its 10 S, Ba shares faces with 8 Y, edges with 4 Ba and 4 Mn, and corners with 2 Ba and 8 Y. Through its 8 S, Y shares faces with 4 Ba and 5 Y, edges with 2 Mn, and corners with 4 Ba, 2 Y and 2 Mn. Through its 4 S, Mn shares edges with 4 Ba and 4 Y, and corners with 4 Y.", "The formation energy is relative to bcc Ba, hcp Y (ferromagnetic in r²SCAN, unlike the real metal; the moments lower that metal by about 40 meV per Y atom), antiferromagnetic δ-Mn (lower in r²SCAN than its usual form) and orthorhombic S₈.", "The MnS in the mixture lies 45 meV per atom below its usual form, which is in space group Fm-3m (COD 9008675).", "The relaxed crystal is itself among the listed phases, one built by analogy with a form of BaNd₂MnS₅.", "The band gap is direct, at the zone-boundary point k = (0, 0, 1). Here k is in the reciprocal axes of the conventional cell.", "Without a U, the gap in r²SCAN of a compound with moments on an open d shell can be several times too narrow."]}, "run_times": {"relaxation_and_ground_state": ["The learned potential PET-OMat, first guess at the structure, which DFT may not use (18 atoms): 10 s on 4 vCPUs (AMD EPYC).", "r²SCAN single point, 7 runs (spin-polarised): from 12 s (18 atoms, 3×3×3 k-mesh, light settings) to 36 s (36 atoms, 16 k-points, light settings) on 4 vCPUs (AMD EPYC), summing to 2.4 min.", "r²SCAN single point, 5 runs (spin-polarised): from 14 s (18 atoms, 5×5×5 k-mesh) to 32 s (36 atoms, 32 k-points, light settings) on 16 vCPUs (AMD EPYC), summing to 97 s.", "r²SCAN relaxation (18 atoms, 3×3×3 k-mesh, spin-polarised, 5 steps): 13 s on 16 vCPUs (AMD EPYC).", "r²SCAN single point with band energies, 3 runs (18 atoms, 5×5×5 k-mesh, spin-polarised): from 22 s (bands at 12 k-points) to 27 s (bands at 42 k-points) on 16 vCPUs (AMD EPYC), summing to 74 s.", "Together these used 59 vCPU-minutes."]}}